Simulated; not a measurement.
{"formula": "CuCrP2S6", "space_group": "P2_1/c", "property": "altermagnetism and spin splitting", "method": {"name": "r²SCAN+rVV10", "program": "dft", "known_error": "Its classing of a given order agreed with a second analysis for all 137 antiferromagnets in our tests, so it is as sure as the calculated order and structure."}, "notes": ["These values belong to the calculated collinear order, which may well not be the real one, and another order would have others.", "The remaining notes are on the crystal's structure and ground state.", "A measured crystal that otherwise matches it is reported with a distortion to a lower symmetry, which the calculated one lacks.", "Without a U, the gap in r²SCAN+rVV10 of a compound with moments on an open d shell can be several times too narrow.", "r²SCAN+rVV10 can choose the wrong magnetic order, or give one to a crystal that really has none."], "caution": "The crystal's structure or ground state is in some doubt; see the notes after the results.", "structure": {"cell": {"a": 5.936, "b": 10.295, "c": 13.448, "beta": 106.62}, "sites": [["Cu", "4e", 0.179, 0.2517, 0.1394], ["Cr", "4e", 0.2514, 0.585, 0.2492], ["P", "4e", 0.2057, 0.5859, 0.6678], ["P", "4e", 0.3115, 0.5787, 0.836], ["S", "4e", -0.0033, 0.0605, 0.6223], ["S", "4e", 0.0224, 0.571, 0.3744], ["S", "4e", 0.0228, 0.7476, 0.1299], ["S", "4e", 0.4667, 0.7417, 0.3802], ["S", "4e", 0.4857, 0.5806, 0.1266], ["S", "4e", 0.4903, 0.072, 0.8695]], "relaxed_in": "r²SCAN+rVV10", "starting_structure": "a calculated one from the Materials Project"}, "values": {"is_altermagnet": false, "largest_spin_moment_within_a_sphere_μB": 2.76, "best_other_order_less_best_altermagnet_meV_per_magnetic_atom": -7.9}, "ground_state": {"method": "r²SCAN+rVV10", "program": "dft", "energy_above_hull_meV_per_atom": 0, "magnetic_order": "antiferromagnetic", "kind_of_order_is_decided_in_this_method": false}, "notes_on_the_results": {"notes": ["In the calculated order, spins are parallel out to 5.95 Å, and opposed in all of the Cr–Cr pairs at 6.74 Å and in all at 6.77 Å. The real crystal's pattern can be another.", "It isn't an altermagnet, since an inversion takes one spin's atoms to the other's, which makes the two spins' bands the same at every k-point. Of the orders that were searched, the best altermagnet lies 7.9 meV per Cr higher. That compares the best order of each sort on the structure and k-points of the search's rougher runs, and so leaves out what each gains by relaxing.", "The remaining notes are on the crystal's structure and ground state.", "The magnetic order is undecided, since the lowest states are too close to rank with confidence.", "The gap depends on the order: in r²SCAN+rVV10 and on the same k-points, another state, with a net moment of 3.0 μB per formula unit, has a gap that is 0.08 eV narrower."]}}